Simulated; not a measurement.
{"formula": "Hf2Ir2Al", "space_group": "Immm", "property": "electric field gradients and quadrupole couplings", "method": {"name": "r²SCAN", "program": "dft", "known_error": "These runs use's own PAW data, which differ from the ground state's."}, "notes": ["The gradients are for atoms at rest. Vzz is the tensor's principal value of largest size. A coupling is the size of eQVzz/h, for the isotope's tabulated quadrupole moment Q (Stone, IAEA, INDC(NDS)-0833, 2021).", "Spin–orbit coupling is left out, which can move the gradients at and beside Hf and Ir. In our tests it moved some heavy elements' by next to nothing, and Bi's in Bi₂Se₃ by over half."], "caution": "Some of these results are doubtful; see the notes after them.", "structure": {"cell": {"a": 4.116, "b": 5.555, "c": 7.748}, "sites": [["Hf", "4i", 0, 0, 0.3012], ["Ir", "4g", 0, 0.2613, 0], ["Al", "2b", 0, 0.5, 0.5]], "relaxed_in": "r²SCAN", "starting_structure": "a calculated one from the Alexandria database"}, "values": {"sites": {"Hf": {"Vzz_1e21_V_per_m2": -9.97, "asymmetry": 0.55, "isotope": "177Hf", "quadrupole_coupling_size_MHz": 812, "highest_NQR_line_MHz": 168}, "Ir": {"Vzz_1e21_V_per_m2": 21.8, "asymmetry": 0.96, "Vzz_axis": "along c", "isotope": "191Ir", "quadrupole_coupling_size_MHz": 431, "highest_NQR_line_MHz": 246}, "Al": {"Vzz_1e21_V_per_m2": 5.5, "asymmetry": 0.68, "isotope": "27Al", "quadrupole_coupling_size_MHz": 19.5, "highest_NQR_line_MHz": 5.44}}}, "ground_state": {"method": "r²SCAN", "program": "dft", "energy_above_hull_meV_per_atom": 80, "magnetic_order": "none"}, "notes_on_the_results": {"notes": ["By Löwdin's projections in the DFT code, Ir's d orbitals hold 8.04 electrons, and dxy + dx²−y² − (dxz + dyz)/2 − dz² is −0.02, with z along the axis of Vzz. These counts move charge from anions to cations, so they compare only between sites with like neighbours, and to about 0.03 electron. A positive imbalance makes Vzz more positive, but uneven p orbitals, which aren't counted, often outweigh it.", "The gradient at Ir is less sure than the known error says.", "At Hf and Al, a coarser mesh of k-points may change the gradient by up to a quarter, or by 0.04 × 10²¹ V/m² where it is small.", "Where the asymmetry is near 1, Vzz's sign and axis say little."]}, "run_times": {"this_property": ["r²SCAN single point with electric field gradients (5 atoms, 4,800 k-points): 78 s on 4 vCPUs (Intel Xeon).", "r²SCAN single point with electric field gradients on a coarser k-mesh as a check (5 atoms, 2,304 k-points): 54 s on 4 vCPUs (Intel Xeon).", "r²SCAN single point (5 atoms, 1,152 k-points): 26 s on 4 vCPUs (AMD EPYC).", "Together these used 11 vCPU-minutes."]}}